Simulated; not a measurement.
{"formula": "Ag7Ga", "space_group": "Fm-3m", "property": "optical response and colour of a metal", "method": {"name": "r²SCAN", "program": "dft", "known_error": "In our tests on 21 metals, its reflectance near 633 nm missed the measured one by 4 percentage points in the median, but by 19 to 28 in copper, TiN and AuAl₂, and in an earlier test by 38 in VN."}, "notes": ["The spectrum is that of independent particles, without local fields or spin–orbit coupling. The free electrons' damping isn't calculated, but taken as 0.1 eV. The transitions between bands are smeared by 0.1 eV, and their lifetimes, which would smooth peaks and dips, are left out.", "A reflectance is a flat surface's at normal incidence, and the colour is that of its mirror reflection in daylight. They and ε are means over polarisations. The film is free-standing and has that mean ε, and the sunlight is AM1.5G. The sphere is far smaller than the wavelength, and a value for a range is a mean over photon energy.", "r²SCAN puts the filled d bands of Ag too high, so any transitions from them begin too low, in a true metal by some tenths of an eV.", "The lowest plasmon is taken as the first energy at which ε₁ rises through zero with an ε₂ under 2, or under 5 if that zero is sharp."], "structure": {"cell": {"a": 8.172}, "sites": [["Ag", "4a", 0, 0, 0], ["Ag", "24d", 0, 0.25, 0.25], ["Ga", "4b", 0.5, 0.5, 0.5]], "relaxed_in": "r²SCAN", "starting_structure": "a calculated one from the Alexandria database"}, "values": {"unscreened_plasma_energy_of_free_electrons_eV": 7.13, "lowest_plasmon_eV": null, "interband_onset_eV": null, "reflectance_percent": {"450 nm": 81, "550 nm": 83, "633 nm": 85, "650 nm": 85}, "permittivity_at_633_nm": {"ε1": -21, "ε2": 8.6}, "interband_ε2": {"0.5 eV": 85, "0.75 eV": 58, "1 eV": 42, "1.25 eV": 19, "1.5 eV": 12, "2 eV": 7.2, "3 eV": 2.1, "5 eV": 4.0}, "plasmonic_quality_−ε1/ε2_at_633_nm": 2.4, "colour_CIELAB": {"L*": 93, "a*": 0, "b*": 2, "C*": 2}, "sunlight_absorbed_by_an_opaque_piece_percent": 15, "daylight_through_a_10_nm_film_percent": 37, "absorption_of_a_small_sphere_in_water_um2_per_um3": {"400 to 700 nm": 24, "700 to 1350 nm": 1.6}, "mean_interband_ε2_from_800_to_2500_nm": 38}, "ground_state": {"method": "r²SCAN", "program": "dft", "energy_above_hull_meV_per_atom": 11, "magnetic_order": "none"}, "notes_on_the_results": {"notes": ["The mean ε₁ first rises through zero at 7.30 eV, but with an ε₂ of 2.2 that is too damped to count as a plasmon. With such a loss a zero counts only if its width is under a fifth of its energy, and this one's width is 7.08 eV. The mean ε has no plasmon up to 22 eV.", "Up to 8 eV, the mean ε₂ of the transitions between bands has a local peak of 5.6 at 3.8 eV. It is already over 1 at 0.3 eV, the lowest energy that is looked at, so no onset is given.", "Between 0.5 and 5 eV, a small sphere of it in water absorbs with its most prominent peak at 3.20 eV, where its cross-section for each volume is 175 μm² per μm³ and ε is −3.5 + 2.0i. The sphere's plasmon needs ε₁ near −3.5 and a small ε₂."]}, "run_times": {"this_property": ["r²SCAN single point with independent-particle optics (8 atoms, 432 k-points, 115 bands, k·p interpolation between the k-points): 39 s on 4 vCPUs (AMD EPYC)."]}}